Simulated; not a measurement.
{"material": "V₂AlC on AlSb(001)", "family": "metallic compounds on III–V and II–VI semiconductors", "design": {"semiconductor": "AlSb", "face": "(001)", "contact": "V2AlC"}, "name": "V₂AlC on AlSb(001)", "semiconductor": "AlSb", "semiconductor_face": "(001)", "contact": "V2AlC", "contact_structure": "MAX phase", "contact_space_group": "P6_3/mmc", "spin": "none, so any magnetic order is left out", "terminating_element": null, "segregated_element": null, "method": "Periodic cells of alternating semiconductor and contact, each with two interfaces and its own orientation of the contact, which takes the strain. The learned potential PET-MAD chose each cell's endings and arrangement. Our DFT code then relaxed all but the semiconductor's middle in r²SCAN (PAW, 480 eV). A barrier joins r²SCAN's Fermi level to the bulk's HSE06 band edges through the electrostatic potential in that middle, with spin–orbit coupling in the valence edge. It and the interface energy are means of the cell's two interfaces. The interface energy is against the bulk semiconductor and the strained contact, whose strain energy is the learned potential's, at the chemical potentials given, which are in the middle of any range that is left free, and against the pure element for any added atoms. That with no reservoir has each cell at the potentials that favour it least, of those that the two crystals allow. A relaxation has settled once its forces are under 0.12 eV/Å and the next step promises under 0.03 eV, or once they are under 0.35 eV/Å and two steps have gained under 0.03 eV.", "check_against_measurements": {"summary": "This method failed its comparison with measurements on such contacts. Against 47 published barriers of cleanly laid contacts on III–V crystals, nearly all pure metals and two on an antimony-covered face, it was 0.30 eV off (root mean square), and 0.19 eV too low on average. The difference between two contacts on one crystal was 0.22 eV off, which is worse than the 0.17 eV of predicting none, though the difference between two semiconductors under one metal did beat that. These compounds, the ordered alloys and interface energies are unchecked. So these values are this method's, and aren't known to be a real contact's.", "properties": {}}, "notes": ["every interface is clean and at 0 K; the search lets the outer 3 to 4 Å of each crystal mix, which for a reactive metal can take up most or all of the contact, as that may be only 11 Å thick", "the search is short and can miss the lowest arrangement, and the barriers have no image lowering or band bending", "the k-mesh is shifted to leave out the zone's centre, so states at a band's very edge aren't sampled; a negative barrier means that the Fermi level lies in the band, and its size is rough", "VASP supplied the band edges' small steps from the k-mesh to the true extrema, and the spin–orbit shift"], "electron_barrier_eV": 0.77, "hole_barrier_eV": 0.8, "hse06_band_gap_eV": 1.57, "interface_energy_J_per_m2": 1.29, "interface_energy_with_no_reservoir_J_per_m2": 1.5, "values_are": "means over the cells", "cells_without_a_result": 0, "barrier_standard_error_eV": 0.1, "barrier_standard_error_is": "from the difference between a cell's two interfaces", "chemical_potentials_against_the_elements_eV": {"Al": -0.27, "Sb": -0.27, "V": -0.55, "C": -1.1}, "cells": [{"contact_face": "(0001)", "contact_strains_percent": [5.0, 1.0], "area_angstrom2": 114.6, "formula": "C30Al86Sb50V60", "electron_barrier_eV": 0.69, "hole_barrier_eV": 0.88, "interface_energy_J_per_m2": 1.19, "rough_electron_barriers_at_the_semiconductors_upper_and_lower_faces_from_the_field_in_its_middle_eV": [0.79, 0.58], "k_mesh": [4, 2, 1], "largest_force_eV_per_angstrom": 0.091, "relaxation_settled": true, "thickest_mixed_layer_angstrom": 0.0, "contact_atoms": 134, "contact_atoms_over_3.6_angstrom_from_the_semiconductors": 102, "structure_from_the_learned_potential": {"lattice_angstrom": [[-8.74, 0.0, 0.0], [-4.37, -13.11, 0.0], [-4.019, -5.141, 39.205]], "species": ["C", "C", "C", "C", "C", "C", "C", "C", "C", "C", "C", "C", "C", "C", "C", "V", "V", "V", "V", "V", "V", "V", "V", "V", "V", "V", "V", "V", "V", "V", "Al", "Al", "Al", "Al", "Al", "Al", "Al", "Al", "Al", "Al", "Al", "Al", "Al", "Al", "Al", "Sb", "Sb", "Sb", "Sb", "Sb", "Sb", "Sb", "Al", "Al", "Al", "Al", "Al", "Al", "Sb", "Sb", "Sb", "Sb", "Sb", "Sb", "Al", "Al", "Al", "Al", "Al", "Al", "Sb", "Sb", "Sb", "Sb", "Sb", "Sb", "Al", "Al", "Al", "Al", "Al", "Al", "Sb", "Sb", "Sb", "Sb", "Sb", "Sb", "Al", "Al", "Al", "Al", "Al", "Al", "Sb", "Sb", "Sb", "Sb", "Sb", "Sb", "Al", "Al", "Al", "Al", "Al", "Al", "Sb", "Sb", "Sb", "Sb", "Sb", "Sb", "Al", "Al", "Al", "Al", "Al", "Al", "Sb", "Sb", "Sb", "Sb", "Sb", "Sb", "Al", "Al", "Al", "Al", "Al", "Al", "Sb", "Sb", "Sb", "Sb", "Sb", "Sb", "Sb", "Al", "Al", "Al", "Al", "Al", "Al", "Al", "Al", "Al", "Al", "Al", "Al", "Al", "Al", "V", "V", "V", "V", "V", "V", "V", "V", "V", "V", "V", "V", "V", "V", "V", "C", "C", "C", "C", "C", "C", "C", "C", "C", "C", "C", "C", "C", "C", "C", "V", "V", "V", "V", "V", "V", "V", "V", "V", "V", "V", "V", "V", "V", "V", "Al", "Al", "Al", "Al", "Al", "Al", "Al", "Al", "Al", "Al", "Al", "Al", "Al", "Al", "Al", "V", "V", "V", "V", "V", "V", "V", "V", "V", "V", "V", "V", "V", "V", "V"], "cartesian_positions_angstrom": [[-6.556, -7.13, -15.688], [-8.015, -9.76, -15.677], [-5.097, -9.759, -15.678], [-2.186, -4.51, -15.667], [-3.643, -1.9, -15.667], [-0.727, -1.899, -15.668], [-3.642, -7.134, -15.669], [-9.462, -12.388, -15.671], [-9.47, -7.135, -15.668], [-12.389, -12.387, -15.671], [-5.093, -4.511, -15.668], [-8.018, -4.512, -15.667], [-6.555, -12.381, -15.669], [-10.926, -9.757, -15.671], [-6.555, -1.89, -15.663], [-6.555, -8.87, -14.623], [-10.924, -11.518, -14.615], [-6.554, -3.634, -14.594], [-2.184, -1.021, -14.594], [-2.184, -6.245, -14.571], [-5.102, -6.26, -14.576], [-8.007, -6.261, -14.575], [-9.464, -8.887, -14.564], [-3.644, -8.886, -14.565], [-5.09, -1.025, -14.554], [-8.017, -1.025, -14.557], [-5.104, -11.502, -14.56], [-8.004, -11.504, -14.559], [-9.477, -3.642, -14.544], [-3.631, -3.644, -14.542], [-10.932, -7.972, -12.511], [-6.561, -0.151, -12.514], [-3.667, -10.601, -12.507], [-9.454, -10.6, -12.506], [-9.48, -5.373, -12.493], [-3.631, -0.093, -12.498], [-3.641, -5.375, -12.493], [-0.744, -0.094, -12.501], [-8.021, -7.959, -12.502], [-5.074, -2.776, -12.491], [-8.043, -2.773, -12.494], [-5.098, -7.957, -12.505], [-6.561, -5.43, -12.479], [-6.557, -10.625, -12.47], [-2.19, -2.751, -12.404], [-6.552, -8.947, -10.278], [-10.936, -10.709, -10.271], [-6.556, -3.964, -10.224], [-2.186, -0.77, -10.207], [-2.188, -4.694, -10.064], [-10.927, -7.685, -9.85], [-6.557, -0.407, -9.856], [-8.734, -8.671, -8.567], [-4.379, -8.676, -8.563], [-4.421, -4.365, -8.515], [-8.697, -4.361, -8.519], [-4.27, -0.086, -8.492], [-0.107, -0.086, -8.49], [-8.678, -6.536, -6.952], [-8.764, -2.223, -6.927], [-4.429, -6.541, -6.949], [-4.346, -2.224, -6.927], [-8.723, -10.911, -7.031], [-4.386, -10.914, -7.028], [-6.555, -10.925, -5.408], [-6.555, -6.555, -5.408], [-10.925, -10.925, -5.408], [-2.185, -6.555, -5.408], [-2.185, -2.185, -5.408], [-6.555, -2.185, -5.408], [-6.555, -8.74, -3.863], [-6.555, -4.37, -3.863], [-10.925, -8.74, -3.863], [-2.185, -4.37, -3.863], [-6.555, -13.11, -3.863], [-10.925, -13.11, -3.863], [0.0, 0.0, -2.318], [-4.37, -8.74, -2.318], [-4.37, 0.0, -2.318], [-8.74, -8.74, -2.318], [-8.74, -4.37, -2.318], [-4.37, -4.37, -2.318], [-4.37, -10.925, -0.772], [-4.37, -6.555, -0.772], [-8.74, -10.925, -0.772], [-8.74, -6.555, -0.772], [-8.74, -2.185, -0.772], [-4.37, -2.185, -0.772], [-6.555, -2.185, 0.772], [-10.925, -10.925, 0.772], [-2.185, -2.185, 0.772], [-6.555, -10.925, 0.772], [-6.555, -6.555, 0.772], [-10.925, -6.555, 0.772], [-10.925, -13.11, 2.318], [-10.925, -8.74, 2.318], [-6.555, -13.11, 2.318], [-6.555, -8.74, 2.318], [-6.555, -4.37, 2.318], [-2.185, -4.37, 2.318], [-4.37, -4.37, 3.863], [-4.37, 0.0, 3.863], [-8.74, -4.37, 3.863], [0.0, 0.0, 3.863], [-4.37, -8.74, 3.863], [-8.74, -8.74, 3.863], [-4.37, -2.185, 5.408], [-8.74, -10.925, 5.408], [-8.74, -2.185, 5.408], [-4.37, -10.925, 5.408], [-4.37, -6.555, 5.408], [-8.74, -6.555, 5.408], [-2.183, -6.498, 6.918], [-2.198, -2.169, 6.967], [-6.556, -6.605, 6.914], [-6.544, -2.191, 6.953], [-10.914, -10.924, 6.951], [-6.57, -10.949, 6.958], [-10.913, -8.672, 8.438], [-6.532, -4.442, 8.449], [-6.618, -8.756, 8.508], [-10.894, -13.111, 8.512], [-2.224, -4.36, 8.535], [-6.539, -13.108, 8.574], [-4.367, -8.838, 9.92], [-8.706, -4.244, 9.956], [-8.806, -8.589, 10.07], [-13.066, -13.091, 10.098], [-4.425, -4.53, 10.089], [-4.362, -0.008, 10.12], [-3.909, -10.884, 11.525], [-8.268, -2.163, 11.534], [-4.469, -2.308, 11.578], [-8.849, -10.809, 11.584], [-4.668, -6.848, 11.669], [-9.004, -6.28, 11.701], [-1.875, -0.011, 13.698], [-6.23, -2.552, 13.732], [-10.61, -10.497, 13.742], [-6.181, -7.855, 13.845], [-3.286, -7.822, 13.855], [-1.848, -5.324, 13.866], [-3.253, -2.792, 13.868], [-7.609, -10.424, 13.882], [-7.6, -5.309, 13.89], [-11.97, -13.081, 13.886], [-9.183, -2.762, 13.891], [-9.228, -13.085, 13.91], [-4.813, -10.409, 13.92], [-9.091, -7.889, 13.928], [-4.764, -5.237, 13.944], [-10.576, -8.789, 15.914], [-7.644, -3.534, 15.93], [-6.214, -0.945, 15.939], [-7.669, -8.76, 15.959], [-6.202, -6.171, 15.964], [-0.376, -0.904, 15.944], [-3.315, -0.915, 15.947], [-12.01, -11.383, 15.952], [-4.741, -8.749, 15.961], [-3.28, -6.157, 15.97], [-1.829, -3.552, 15.965], [-4.76, -3.529, 15.97], [-6.215, -11.385, 15.963], [-9.144, -11.382, 15.976], [-9.118, -6.153, 16.017], [-4.745, -12.265, 17.031], [-1.84, -1.786, 17.033], [-7.677, -12.272, 17.04], [-3.291, -9.642, 17.051], [-7.668, -1.791, 17.048], [-6.206, -4.413, 17.062], [-6.205, -9.64, 17.056], [-9.105, -4.397, 17.064], [-10.58, -12.286, 17.055], [-10.575, -7.044, 17.069], [-9.124, -9.641, 17.06], [-3.298, -4.406, 17.066], [-4.743, -7.024, 17.071], [-4.756, -1.787, 17.062], [-7.661, -7.031, 17.081], [-7.668, -0.039, 18.126], [-1.837, -0.04, 18.117], [-9.12, -2.66, 18.128], [-4.752, -0.042, 18.134], [-3.289, -2.658, 18.135], [-1.835, -5.28, 18.152], [-6.211, -2.662, 18.142], [-4.747, -5.285, 18.148], [-3.285, -7.911, 18.145], [-7.655, -5.278, 18.151], [-6.203, -7.908, 18.151], [-4.748, -10.528, 18.13], [-9.122, -7.918, 18.15], [-7.661, -10.528, 18.136], [-10.58, -10.523, 18.14], [-12.036, -11.417, 20.29], [-6.205, -11.42, 20.291], [-0.385, -0.927, 20.287], [-9.118, -11.414, 20.291], [-3.288, -0.926, 20.289], [-1.835, -3.55, 20.295], [-6.209, -0.929, 20.29], [-4.749, -3.55, 20.294], [-3.291, -6.175, 20.299], [-7.665, -3.549, 20.294], [-6.204, -6.174, 20.3], [-4.747, -8.801, 20.297], [-9.118, -6.174, 20.301], [-7.661, -8.8, 20.298], [-10.577, -8.797, 20.298], [-7.67, -0.041, 22.44], [-1.835, -0.045, 22.454], [-9.114, -2.665, 22.449], [-4.741, -0.04, 22.44], [-3.295, -2.666, 22.448], [-1.834, -5.3, 22.454], [-6.205, -2.675, 22.448], [-4.745, -5.289, 22.452], [-3.296, -7.91, 22.454], [-7.664, -5.289, 22.452], [-6.204, -7.916, 22.454], [-4.748, -10.529, 22.452], [-9.113, -7.909, 22.454], [-7.662, -10.529, 22.452], [-10.575, -10.532, 22.446]]}, "structure_relaxed_in_r2scan": {"lattice_angstrom": [[-8.74, 0.0, 0.0], [-4.37, -13.11, 0.0], [-4.002, -5.143, 39.192]], "species": ["C", "C", "C", "C", "C", "C", "C", "C", "C", "C", "C", "C", "C", "C", "C", "V", "V", "V", "V", "V", "V", "V", "V", "V", "V", "V", "V", "V", "V", "V", "Al", "Al", "Al", "Al", "Al", "Al", "Al", "Al", "Al", "Al", "Al", "Al", "Al", "Al", "Al", "Sb", "Sb", "Sb", "Sb", "Sb", "Sb", "Sb", "Al", "Al", "Al", "Al", "Al", "Al", "Sb", "Sb", "Sb", "Sb", "Sb", "Sb", "Al", "Al", "Al", "Al", "Al", "Al", "Sb", "Sb", "Sb", "Sb", "Sb", "Sb", "Al", "Al", "Al", "Al", "Al", "Al", "Sb", "Sb", "Sb", "Sb", "Sb", "Sb", "Al", "Al", "Al", "Al", "Al", "Al", "Sb", "Sb", "Sb", "Sb", "Sb", "Sb", "Al", "Al", "Al", "Al", "Al", "Al", "Sb", "Sb", "Sb", "Sb", "Sb", "Sb", "Al", "Al", "Al", "Al", "Al", "Al", "Sb", "Sb", "Sb", "Sb", "Sb", "Sb", "Al", "Al", "Al", "Al", "Al", "Al", "Sb", "Sb", "Sb", "Sb", "Sb", "Sb", "Sb", "Al", "Al", "Al", "Al", "Al", "Al", "Al", "Al", "Al", "Al", "Al", "Al", "Al", "Al", "V", "V", "V", "V", "V", "V", "V", "V", "V", "V", "V", "V", "V", "V", "V", "C", "C", "C", "C", "C", "C", "C", "C", "C", "C", "C", "C", "C", "C", "C", "V", "V", "V", "V", "V", "V", "V", "V", "V", "V", "V", "V", "V", "V", "V", "Al", "Al", "Al", "Al", "Al", "Al", "Al", "Al", "Al", "Al", "Al", "Al", "Al", "Al", "Al", "V", "V", "V", "V", "V", "V", "V", "V", "V", "V", "V", "V", "V", "V", "V"], "cartesian_positions_angstrom": [[-6.558, -7.149, -15.699], [-8.019, -9.777, -15.682], [-5.096, -9.775, -15.684], [-2.188, -4.531, -15.697], [-3.647, -1.913, -15.692], [-0.728, -1.912, -15.691], [-3.648, -7.154, -15.676], [-9.462, -12.402, -15.68], [-9.466, -7.152, -15.675], [-12.393, -12.404, -15.681], [-5.095, -4.532, -15.694], [-8.019, -4.533, -15.694], [-6.558, -12.394, -15.69], [-10.927, -9.774, -15.677], [-6.558, -1.908, -15.689], [-6.555, -8.888, -14.627], [-10.927, -11.533, -14.61], [-6.555, -3.659, -14.613], [-2.186, -1.034, -14.614], [-2.186, -6.258, -14.588], [-5.104, -6.275, -14.594], [-8.008, -6.273, -14.59], [-9.468, -8.904, -14.572], [-3.645, -8.905, -14.573], [-5.096, -1.043, -14.587], [-8.02, -1.044, -14.586], [-5.108, -11.523, -14.577], [-8.006, -11.523, -14.575], [-9.474, -3.658, -14.595], [-3.64, -3.66, -14.593], [-10.929, -7.969, -12.54], [-6.561, -0.124, -12.554], [-3.631, -10.641, -12.537], [-9.486, -10.642, -12.536], [-9.507, -5.363, -12.557], [-3.589, -0.123, -12.562], [-3.613, -5.37, -12.559], [-0.789, -0.119, -12.562], [-7.981, -7.994, -12.557], [-5.125, -2.786, -12.568], [-7.99, -2.786, -12.568], [-5.131, -7.997, -12.556], [-6.558, -5.364, -12.525], [-6.559, -10.577, -12.52], [-2.191, -2.694, -12.503], [-6.555, -8.937, -10.249], [-10.932, -10.661, -10.25], [-6.553, -3.996, -10.191], [-2.184, -0.678, -10.173], [-2.18, -4.678, -10.049], [-10.924, -7.616, -9.864], [-6.559, -0.378, -9.873], [-8.756, -8.683, -8.576], [-4.352, -8.685, -8.578], [-4.42, -4.355, -8.497], [-8.686, -4.354, -8.494], [-4.282, -0.059, -8.495], [-0.092, -0.059, -8.49], [-8.686, -6.542, -6.945], [-8.759, -2.2, -6.921], [-4.424, -6.543, -6.948], [-4.351, -2.2, -6.924], [-8.729, -10.904, -7.014], [-4.381, -10.903, -7.013], [-6.555, -10.925, -5.408], [-6.555, -6.555, -5.408], [-10.925, -10.925, -5.408], [-2.185, -6.555, -5.408], [-2.185, -2.185, -5.408], [-6.555, -2.185, -5.408], [-6.555, -8.74, -3.863], [-6.555, -4.37, -3.863], [-10.925, -8.74, -3.863], [-2.185, -4.37, -3.863], [-6.555, -13.11, -3.863], [-10.925, -13.11, -3.863], [0.0, 0.0, -2.318], [-4.37, -8.74, -2.318], [-4.37, 0.0, -2.318], [-8.74, -8.74, -2.318], [-8.74, -4.37, -2.318], [-4.37, -4.37, -2.318], [-4.37, -10.925, -0.772], [-4.37, -6.555, -0.772], [-8.74, -10.925, -0.772], [-8.74, -6.555, -0.772], [-8.74, -2.185, -0.772], [-4.37, -2.185, -0.772], [-6.555, -2.185, 0.772], [-10.925, -10.925, 0.772], [-2.185, -2.185, 0.772], [-6.555, -10.925, 0.772], [-6.555, -6.555, 0.772], [-10.925, -6.555, 0.772], [-10.925, -13.11, 2.318], [-10.925, -8.74, 2.318], [-6.555, -13.11, 2.318], [-6.555, -8.74, 2.318], [-6.555, -4.37, 2.318], [-2.185, -4.37, 2.318], [-4.37, -4.37, 3.863], [-4.37, 0.0, 3.863], [-8.74, -4.37, 3.863], [0.0, 0.0, 3.863], [-4.37, -8.74, 3.863], [-8.74, -8.74, 3.863], [-4.37, -2.185, 5.408], [-8.74, -10.925, 5.408], [-8.74, -2.185, 5.408], [-4.37, -10.925, 5.408], [-4.37, -6.555, 5.408], [-8.74, -6.555, 5.408], [-2.182, -6.484, 6.935], [-2.2, -2.154, 6.985], [-6.554, -6.55, 6.911], [-6.544, -2.148, 6.972], [-10.915, -10.912, 6.965], [-6.576, -10.926, 6.957], [-10.933, -8.658, 8.439], [-6.512, -4.396, 8.458], [-6.638, -8.702, 8.45], [-10.939, -13.078, 8.547], [-2.212, -4.345, 8.558], [-6.596, -13.076, 8.553], [-4.417, -8.796, 9.886], [-8.676, -4.212, 9.98], [-8.796, -8.56, 10.043], [-13.154, -13.018, 10.102], [-4.417, -4.484, 10.127], [-4.394, 0.046, 10.149], [-3.978, -10.808, 11.484], [-8.4, -2.093, 11.536], [-4.444, -2.262, 11.618], [-8.792, -10.736, 11.576], [-4.667, -6.807, 11.638], [-9.001, -6.288, 11.698], [-1.862, 0.016, 13.737], [-6.198, -2.61, 13.782], [-10.569, -10.609, 13.742], [-6.149, -7.815, 13.885], [-3.294, -7.814, 13.872], [-1.784, -5.346, 13.96], [-3.264, -2.786, 13.926], [-7.642, -10.466, 13.926], [-7.641, -5.343, 13.964], [-11.973, -13.145, 13.922], [-9.139, -2.751, 13.935], [-9.196, -13.134, 13.961], [-4.755, -10.428, 13.939], [-9.085, -7.839, 13.965], [-4.715, -5.284, 14.002], [-10.558, -8.824, 15.911], [-7.636, -3.563, 15.956], [-6.196, -0.974, 15.977], [-7.645, -8.784, 15.954], [-6.185, -6.183, 15.99], [-0.376, -0.942, 15.962], [-3.279, -0.954, 15.969], [-12.003, -11.423, 15.964], [-4.723, -8.774, 15.966], [-3.265, -6.184, 16.0], [-1.816, -3.587, 15.991], [-4.738, -3.564, 15.988], [-6.192, -11.416, 15.974], [-9.107, -11.428, 15.986], [-9.098, -6.175, 16.041], [-4.73, -12.295, 17.048], [-1.823, -1.824, 17.062], [-7.65, -12.301, 17.058], [-3.27, -9.671, 17.045], [-7.657, -1.818, 17.061], [-6.191, -4.438, 17.076], [-6.186, -9.666, 17.052], [-9.095, -4.425, 17.089], [-10.56, -12.313, 17.058], [-10.556, -7.074, 17.073], [-9.104, -9.668, 17.048], [-3.276, -4.436, 17.086], [-4.727, -7.054, 17.085], [-4.733, -1.817, 17.072], [-7.642, -7.06, 17.088], [-7.651, -0.065, 18.145], [-1.818, -0.062, 18.143], [-9.102, -2.682, 18.152], [-4.734, -0.069, 18.153], [-3.278, -2.684, 18.159], [-1.82, -5.304, 18.181], [-6.195, -2.691, 18.16], [-4.731, -5.312, 18.17], [-3.265, -7.944, 18.155], [-7.64, -5.302, 18.173], [-6.189, -7.934, 18.164], [-4.728, -10.546, 18.14], [-9.107, -7.949, 18.161], [-7.644, -10.545, 18.144], [-10.56, -10.549, 18.144], [-12.015, -11.459, 20.278], [-6.188, -11.462, 20.28], [-0.367, -0.964, 20.289], [-9.101, -11.455, 20.278], [-3.27, -0.967, 20.289], [-1.818, -3.585, 20.292], [-6.194, -0.967, 20.285], [-4.733, -3.588, 20.292], [-3.274, -6.219, 20.291], [-7.648, -3.585, 20.293], [-6.189, -6.215, 20.293], [-4.729, -8.843, 20.286], [-9.102, -6.219, 20.291], [-7.644, -8.842, 20.286], [-10.56, -8.844, 20.284], [-7.654, -0.058, 22.415], [-1.821, -0.062, 22.433], [-9.101, -2.68, 22.424], [-4.727, -0.058, 22.411], [-3.28, -2.68, 22.424], [-1.82, -5.306, 22.419], [-6.192, -2.686, 22.419], [-4.731, -5.303, 22.415], [-3.278, -7.928, 22.414], [-7.649, -5.302, 22.416], [-6.191, -7.932, 22.414], [-4.734, -10.554, 22.416], [-9.102, -7.927, 22.412], [-7.646, -10.554, 22.415], [-10.562, -10.554, 22.413]]}}, {"contact_face": "(0001)", "contact_strains_percent": [4.4, -4.9], "area_angstrom2": 114.6, "formula": "C48Al112Sb48V96", "electron_barrier_eV": 0.86, "hole_barrier_eV": 0.71, "interface_energy_J_per_m2": 1.39, "rough_electron_barriers_at_the_semiconductors_upper_and_lower_faces_from_the_field_in_its_middle_eV": [0.68, 1.03], "k_mesh": [4, 2, 1], "largest_force_eV_per_angstrom": 0.032, "relaxation_settled": true, "thickest_mixed_layer_angstrom": 0.0, "contact_atoms": 208, "contact_atoms_over_3.6_angstrom_from_the_semiconductors": 176, "structure_from_the_learned_potential": {"lattice_angstrom": [[4.37, 8.74, 0.0], [-8.74, 8.74, 0.0], [0.444, 4.606, 47.401]], "species": ["V", "V", "V", "V", "V", "V", "V", "V", "V", "V", "V", "V", "V", "V", "V", "V", "Al", "Al", "Al", "Al", "Al", "Al", "Al", "Al", "Al", "Al", "Al", "Al", "Al", "Al", "Al", "Al", "Al", "Al", "Al", "Al", "Al", "Al", "Sb", "Sb", "Sb", "Sb", "Sb", "Sb", "Al", "Al", "Al", "Al", "Al", "Al", "Sb", "Sb", "Sb", "Sb", "Sb", "Sb", "Al", "Al", "Al", "Al", "Al", "Al", "Sb", "Sb", "Sb", "Sb", "Sb", "Sb", "Al", "Al", "Al", "Al", "Al", "Al", "Sb", "Sb", "Sb", "Sb", "Sb", "Sb", "Al", "Al", "Al", "Al", "Al", "Al", "Sb", "Sb", "Sb", "Sb", "Sb", "Sb", "Al", "Al", "Al", "Al", "Al", "Al", "Sb", "Sb", "Sb", "Sb", "Sb", "Sb", "Al", "Al", "Al", "Al", "Al", "Al", "Sb", "Sb", "Sb", "Sb", "Sb", "Sb", "Al", "Al", "Al", "Al", "Al", "Al", "Sb", "Sb", "Sb", "Sb", "Sb", "Sb", "Al", "Al", "Al", "Al", "Al", "Al", "Al", "Al", "Al", "Al", "Al", "Al", "Al", "Al", "Al", "Al", "V", "V", "V", "V", "V", "V", "V", "V", "V", "V", "V", "V", "V", "V", "V", "V", "C", "C", "C", "C", "C", "C", "C", "C", "C", "C", "C", "C", "C", "C", "C", "C", "V", "V", "V", "V", "V", "V", "V", "V", "V", "V", "V", "V", "V", "V", "V", "V", "Al", "Al", "Al", "Al", "Al", "Al", "Al", "Al", "Al", "Al", "Al", "Al", "Al", "Al", "Al", "Al", "V", "V", "V", "V", "V", "V", "V", "V", "V", "V", "V", "V", "V", "V", "V", "V", "C", "C", "C", "C", "C", "C", "C", "C", "C", "C", "C", "C", "C", "C", "C", "C", "V", "V", "V", "V", "V", "V", "V", "V", "V", "V", "V", "V", "V", "V", "V", "V", "Al", "Al", "Al", "Al", "Al", "Al", "Al", "Al", "Al", "Al", "Al", "Al", "Al", "Al", "Al", "Al", "V", "V", "V", "V", "V", "V", "V", "V", "V", "V", "V", "V", "V", "V", "V", "V", "C", "C", "C", "C", "C", "C", "C", "C", "C", "C", "C", "C", "C", "C", "C", "C"], "cartesian_positions_angstrom": [[-2.759, 6.564, -15.933], [-5.763, 10.383, -15.951], [2.44, 7.119, -15.938], [-0.592, 10.929, -15.915], [-3.589, 14.768, -15.916], [0.246, 2.734, -15.91], [-6.03, 13.125, -15.92], [2.165, 9.835, -15.903], [-0.014, 5.475, -15.9], [-3.309, 12.017, -15.905], [-5.484, 7.666, -15.896], [-0.845, 13.661, -15.884], [-2.476, 3.836, -15.881], [-0.286, 8.208, -15.886], [-3.024, 9.292, -15.886], [-8.195, 8.756, -15.874], [-4.352, 13.306, -13.813], [-6.814, 11.675, -13.801], [-1.858, 14.961, -13.769], [1.008, 11.103, -13.77], [-4.128, 10.571, -13.757], [1.701, 5.672, -13.756], [-0.788, 3.995, -13.741], [-6.518, 8.976, -13.742], [-1.654, 12.174, -13.734], [-3.541, 5.125, -13.729], [1.429, 8.381, -13.736], [-0.957, 6.748, -13.727], [-3.8, 7.808, -13.734], [-1.383, 9.507, -13.722], [-0.505, 1.322, -13.711], [-4.531, 16.028, -13.713], [-2.434, 6.551, -11.624], [-1.952, 2.226, -11.624], [-5.703, 10.833, -11.537], [-2.768, 10.875, -11.505], [2.849, 6.628, -11.487], [-3.026, 15.309, -11.48], [-6.456, 13.087, -10.116], [-2.299, 13.11, -10.065], [-6.538, 8.723, -10.057], [2.231, 8.797, -10.033], [-2.226, 8.705, -10.024], [-2.187, 4.389, -10.044], [0.049, 4.409, -8.568], [-0.049, 13.081, -8.556], [0.005, 8.735, -8.536], [-8.704, 8.833, -8.475], [-4.394, 8.662, -8.46], [-4.394, 13.103, -8.415], [0.009, 2.262, -6.952], [0.014, 6.562, -6.976], [-0.009, 10.916, -6.979], [-4.376, 6.487, -6.946], [-4.38, 10.88, -6.941], [-4.363, 15.344, -6.957], [-6.555, 6.555, -5.408], [-6.555, 10.925, -5.408], [2.185, 6.555, -5.408], [-2.185, 2.185, -5.408], [-2.185, 6.555, -5.408], [-2.185, 10.925, -5.408], [-6.555, 8.74, -3.863], [2.185, 4.37, -3.863], [2.185, 8.74, -3.863], [-2.185, 4.37, -3.863], [-2.185, 8.74, -3.863], [-2.185, 13.11, -3.863], [-4.37, 4.37, -2.318], [-4.37, 8.74, -2.318], [-4.37, 13.11, -2.318], [0.0, 0.0, -2.318], [0.0, 4.37, -2.318], [0.0, 8.74, -2.318], [-4.37, 6.555, -0.772], [-4.37, 10.925, -0.772], [-4.37, 15.295, -0.772], [0.0, 2.185, -0.772], [0.0, 6.555, -0.772], [0.0, 10.925, -0.772], [-2.185, 2.185, 0.772], [-2.185, 6.555, 0.772], [-2.185, 10.925, 0.772], [-6.555, 6.555, 0.772], [-6.555, 10.925, 0.772], [2.185, 6.555, 0.772], [-2.185, 4.37, 2.318], [-2.185, 8.74, 2.318], [-2.185, 13.11, 2.318], [-6.555, 8.74, 2.318], [2.185, 4.37, 2.318], [2.185, 8.74, 2.318], [0.0, 0.0, 3.863], [0.0, 4.37, 3.863], [0.0, 8.74, 3.863], [-4.37, 4.37, 3.863], [-4.37, 8.74, 3.863], [-4.37, 13.11, 3.863], [0.0, 2.185, 5.408], [0.0, 6.555, 5.408], [0.0, 10.925, 5.408], [-4.37, 6.555, 5.408], [-4.37, 10.925, 5.408], [-4.37, 15.295, 5.408], [-6.557, 6.587, 6.936], [-6.554, 10.947, 6.944], [2.175, 6.578, 6.955], [-2.189, 2.127, 6.962], [-2.185, 6.542, 6.949], [-2.175, 10.935, 6.912], [-2.121, 13.119, 8.448], [-2.227, 8.769, 8.46], [-2.133, 4.325, 8.481], [-6.638, 8.771, 8.502], [-6.474, 13.139, 8.516], [2.08, 8.702, 8.608], [-4.425, 8.795, 9.985], [0.067, 4.273, 10.005], [-4.323, 4.426, 10.014], [-4.253, 13.129, 10.029], [4.302, 8.681, 10.084], [-0.161, 8.713, 10.151], [-3.934, 6.636, 11.384], [-4.383, 10.962, 11.575], [-0.104, 2.14, 11.619], [-0.383, 11.046, 11.65], [-3.925, 15.266, 11.676], [-0.169, 6.362, 11.678], [-2.355, 11.134, 13.692], [-1.78, 5.766, 13.82], [-1.443, 2.995, 13.857], [-7.423, 10.636, 13.886], [-5.086, 12.295, 13.882], [0.191, 12.792, 13.888], [-7.18, 7.937, 13.899], [-2.524, 13.88, 13.895], [-5.345, 15.022, 13.916], [-4.795, 9.523, 13.903], [-4.515, 6.8, 13.899], [0.849, 7.423, 13.927], [1.042, 4.656, 13.933], [0.589, 10.048, 13.936], [3.191, 9.006, 13.948], [-1.935, 8.473, 13.962], [-3.306, 12.434, 15.953], [-2.481, 4.262, 15.973], [-3.032, 9.737, 15.969], [-2.741, 6.98, 15.985], [-8.228, 9.172, 16.004], [-5.751, 10.818, 15.995], [0.254, 3.172, 16.005], [-5.203, 5.333, 15.995], [2.192, 10.283, 16.023], [-0.276, 8.628, 16.025], [-5.479, 8.077, 16.013], [-6.027, 13.547, 16.033], [-3.56, 15.178, 16.032], [-0.556, 11.359, 16.025], [-0.007, 5.896, 16.042], [2.456, 7.532, 16.055], [1.708, 6.078, 17.173], [-0.472, 1.713, 17.153], [1.442, 8.817, 17.164], [-0.758, 4.441, 17.144], [1.159, 11.551, 17.142], [-1.304, 9.901, 17.137], [-1.027, 7.174, 17.148], [-3.483, 5.529, 17.132], [-1.58, 12.629, 17.13], [-3.753, 8.266, 17.119], [-6.21, 6.618, 17.139], [-4.297, 13.715, 17.138], [-4.034, 10.994, 17.127], [-6.49, 9.354, 17.138], [-4.567, 16.457, 17.164], [-6.765, 12.088, 17.149], [0.966, 4.617, 18.286], [3.162, 8.997, 18.29], [0.693, 7.357, 18.293], [-1.493, 2.991, 18.274], [0.422, 10.09, 18.281], [-2.044, 8.449, 18.26], [-1.77, 5.714, 18.267], [0.148, 12.819, 18.269], [-2.316, 11.176, 18.257], [-4.491, 6.806, 18.263], [-2.58, 13.897, 18.264], [-5.035, 12.264, 18.27], [-4.763, 9.536, 18.263], [-7.216, 7.898, 18.278], [-5.303, 14.993, 18.289], [-7.494, 10.628, 18.273], [-6.085, 13.538, 20.449], [-8.266, 9.171, 20.449], [2.383, 7.533, 20.452], [0.193, 3.159, 20.448], [2.106, 10.267, 20.449], [-0.358, 8.628, 20.446], [-0.084, 5.892, 20.449], [-2.539, 4.257, 20.445], [-0.63, 11.36, 20.443], [-2.811, 6.988, 20.441], [-5.267, 5.35, 20.442], [-3.356, 12.447, 20.442], [-3.084, 9.719, 20.44], [-5.534, 8.079, 20.443], [-3.622, 15.178, 20.447], [-5.812, 10.808, 20.443], [0.966, 4.62, 22.624], [3.152, 8.991, 22.624], [0.692, 7.353, 22.623], [-1.492, 2.983, 22.624], [0.419, 10.084, 22.623], [-2.039, 8.445, 22.623], [-1.766, 5.714, 22.623], [0.146, 12.815, 22.623], [-2.312, 11.176, 22.623], [-4.496, 6.806, 22.622], [-2.583, 13.906, 22.623], [-5.041, 12.267, 22.623], [-4.768, 9.537, 22.622], [-7.226, 7.898, 22.623], [-5.314, 14.999, 22.624], [-7.499, 10.629, 22.624], [1.705, 6.079, 23.75], [-0.479, 1.709, 23.751], [1.432, 8.811, 23.75], [-0.753, 4.44, 23.751], [1.158, 11.542, 23.751], [-1.3, 9.903, 23.751], [-1.027, 7.172, 23.75], [-3.485, 5.533, 23.751], [-1.572, 12.634, 23.751], [-3.757, 8.264, 23.751], [-6.214, 6.624, 23.751], [-4.303, 13.726, 23.751], [-4.03, 10.994, 23.751], [-6.487, 9.356, 23.751], [-4.576, 16.458, 23.751], [-6.761, 12.087, 23.751], [-6.021, 13.544, 24.88], [-8.206, 9.175, 24.88], [2.445, 7.536, 24.88], [0.26, 3.166, 24.88], [2.171, 10.268, 24.88], [-0.287, 8.628, 24.88], [-0.014, 5.898, 24.88], [-2.472, 4.259, 24.881], [-0.56, 11.359, 24.88], [-2.745, 6.99, 24.881], [-5.202, 5.35, 24.881], [-3.29, 12.451, 24.881], [-3.017, 9.72, 24.881], [-5.475, 8.081, 24.881], [-3.563, 15.183, 24.88], [-5.748, 10.812, 24.88], [1.029, 4.625, 27.052], [3.215, 8.994, 27.05], [0.753, 7.355, 27.053], [-1.428, 2.986, 27.053], [0.48, 10.085, 27.054], [-1.977, 8.446, 27.057], [-1.703, 5.718, 27.055], [0.21, 12.816, 27.054], [-2.248, 11.175, 27.056], [-4.432, 6.807, 27.058], [-2.519, 13.907, 27.054], [-4.979, 12.267, 27.054], [-4.706, 9.538, 27.056], [-7.162, 7.9, 27.053], [-5.252, 15.001, 27.051], [-7.433, 10.634, 27.054], [-6.027, 13.532, 29.223], [-8.206, 9.168, 29.224], [2.437, 7.531, 29.218], [0.263, 3.166, 29.227], [2.165, 10.261, 29.222], [-0.293, 8.621, 29.236], [-0.016, 5.89, 29.233], [-2.477, 4.255, 29.228], [-0.559, 11.353, 29.237], [-2.747, 6.985, 29.24], [-5.205, 5.339, 29.233], [-3.293, 12.441, 29.23], [-3.022, 9.708, 29.238], [-5.479, 8.077, 29.234], [-3.562, 15.173, 29.223], [-5.746, 10.803, 29.24], [1.699, 6.07, 30.348], [-0.484, 1.705, 30.341], [1.43, 8.803, 30.358], [-0.744, 4.438, 30.357], [1.156, 11.538, 30.36], [-1.297, 9.894, 30.366], [-1.032, 7.165, 30.367], [-3.486, 5.526, 30.363], [-1.568, 12.629, 30.367], [-3.76, 8.256, 30.374], [-6.227, 6.614, 30.353], [-4.298, 13.716, 30.348], [-4.038, 10.984, 30.368], [-6.492, 9.348, 30.37], [-4.579, 16.453, 30.342], [-6.761, 12.084, 30.362]]}, "structure_relaxed_in_r2scan": {"lattice_angstrom": [[4.37, 8.74, 0.0], [-8.74, 8.74, 0.0], [0.384, 4.633, 47.373]], "species": ["V", "V", "V", "V", "V", "V", "V", "V", "V", "V", "V", "V", "V", "V", "V", "V", "Al", "Al", "Al", "Al", "Al", "Al", "Al", "Al", "Al", "Al", "Al", "Al", "Al", "Al", "Al", "Al", "Al", "Al", "Al", "Al", "Al", "Al", "Sb", "Sb", "Sb", "Sb", "Sb", "Sb", "Al", "Al", "Al", "Al", "Al", "Al", "Sb", "Sb", "Sb", "Sb", "Sb", "Sb", "Al", "Al", "Al", "Al", "Al", "Al", "Sb", "Sb", "Sb", "Sb", "Sb", "Sb", "Al", "Al", "Al", "Al", "Al", "Al", "Sb", "Sb", "Sb", "Sb", "Sb", "Sb", "Al", "Al", "Al", "Al", "Al", "Al", "Sb", "Sb", "Sb", "Sb", "Sb", "Sb", "Al", "Al", "Al", "Al", "Al", "Al", "Sb", "Sb", "Sb", "Sb", "Sb", "Sb", "Al", "Al", "Al", "Al", "Al", "Al", "Sb", "Sb", "Sb", "Sb", "Sb", "Sb", "Al", "Al", "Al", "Al", "Al", "Al", "Sb", "Sb", "Sb", "Sb", "Sb", "Sb", "Al", "Al", "Al", "Al", "Al", "Al", "Al", "Al", "Al", "Al", "Al", "Al", "Al", "Al", "Al", "Al", "V", "V", "V", "V", "V", "V", "V", "V", "V", "V", "V", "V", "V", "V", "V", "V", "C", "C", "C", "C", "C", "C", "C", "C", "C", "C", "C", "C", "C", "C", "C", "C", "V", "V", "V", "V", "V", "V", "V", "V", "V", "V", "V", "V", "V", "V", "V", "V", "Al", "Al", "Al", "Al", "Al", "Al", "Al", "Al", "Al", "Al", "Al", "Al", "Al", "Al", "Al", "Al", "V", "V", "V", "V", "V", "V", "V", "V", "V", "V", "V", "V", "V", "V", "V", "V", "C", "C", "C", "C", "C", "C", "C", "C", "C", "C", "C", "C", "C", "C", "C", "C", "V", "V", "V", "V", "V", "V", "V", "V", "V", "V", "V", "V", "V", "V", "V", "V", "Al", "Al", "Al", "Al", "Al", "Al", "Al", "Al", "Al", "Al", "Al", "Al", "Al", "Al", "Al", "Al", "V", "V", "V", "V", "V", "V", "V", "V", "V", "V", "V", "V", "V", "V", "V", "V", "C", "C", "C", "C", "C", "C", "C", "C", "C", "C", "C", "C", "C", "C", "C", "C"], "cartesian_positions_angstrom": [[-2.711, 6.546, -15.945], [-5.715, 10.366, -15.959], [2.492, 7.087, -15.958], [-0.548, 10.913, -15.927], [-3.543, 14.745, -15.937], [0.3, 2.716, -15.921], [-5.999, 13.094, -15.949], [2.208, 9.832, -15.917], [0.041, 5.462, -15.904], [-3.274, 11.995, -15.931], [-5.441, 7.624, -15.923], [-0.806, 13.643, -15.891], [-2.434, 3.808, -15.89], [-0.236, 8.181, -15.893], [-2.985, 9.271, -15.911], [-8.156, 8.736, -15.893], [-4.373, 13.292, -13.841], [-6.796, 11.611, -13.839], [-1.895, 14.924, -13.797], [1.014, 11.067, -13.803], [-4.107, 10.544, -13.8], [1.743, 5.667, -13.802], [-0.783, 3.971, -13.779], [-6.464, 8.91, -13.804], [-1.667, 12.124, -13.787], [-3.5, 5.13, -13.776], [1.498, 8.355, -13.814], [-0.989, 6.717, -13.765], [-3.788, 7.757, -13.777], [-1.374, 9.498, -13.772], [-0.513, 1.343, -13.744], [-4.534, 16.002, -13.765], [-2.411, 6.563, -11.622], [-2.041, 2.212, -11.622], [-5.771, 10.965, -11.522], [-2.789, 10.924, -11.519], [2.816, 6.536, -11.505], [-3.015, 15.394, -11.498], [-6.476, 13.107, -9.984], [-2.317, 13.16, -10.06], [-6.535, 8.792, -10.061], [2.222, 8.761, -10.063], [-2.239, 8.732, -10.03], [-2.207, 4.387, -10.035], [0.004, 4.417, -8.518], [-0.056, 13.098, -8.546], [0.004, 8.742, -8.542], [-8.723, 8.841, -8.495], [-4.392, 8.686, -8.46], [-4.377, 13.125, -8.372], [-0.002, 2.251, -6.939], [0.005, 6.583, -6.96], [-0.013, 10.921, -6.98], [-4.381, 6.506, -6.941], [-4.374, 10.889, -6.923], [-4.359, 15.37, -6.938], [-6.555, 6.555, -5.408], [-6.555, 10.925, -5.408], [2.185, 6.555, -5.408], [-2.185, 2.185, -5.408], [-2.185, 6.555, -5.408], [-2.185, 10.925, -5.408], [-6.555, 8.74, -3.863], [2.185, 4.37, -3.863], [2.185, 8.74, -3.863], [-2.185, 4.37, -3.863], [-2.185, 8.74, -3.863], [-2.185, 13.11, -3.863], [-4.37, 4.37, -2.318], [-4.37, 8.74, -2.318], [-4.37, 13.11, -2.318], [0.0, 0.0, -2.318], [0.0, 4.37, -2.318], [0.0, 8.74, -2.318], [-4.37, 6.555, -0.772], [-4.37, 10.925, -0.772], [-4.37, 15.295, -0.772], [0.0, 2.185, -0.772], [0.0, 6.555, -0.772], [0.0, 10.925, -0.772], [-2.185, 2.185, 0.772], [-2.185, 6.555, 0.772], [-2.185, 10.925, 0.772], [-6.555, 6.555, 0.772], [-6.555, 10.925, 0.772], [2.185, 6.555, 0.772], [-2.185, 4.37, 2.318], [-2.185, 8.74, 2.318], [-2.185, 13.11, 2.318], [-6.555, 8.74, 2.318], [2.185, 4.37, 2.318], [2.185, 8.74, 2.318], [0.0, 0.0, 3.863], [0.0, 4.37, 3.863], [0.0, 8.74, 3.863], [-4.37, 4.37, 3.863], [-4.37, 8.74, 3.863], [-4.37, 13.11, 3.863], [0.0, 2.185, 5.408], [0.0, 6.555, 5.408], [0.0, 10.925, 5.408], [-4.37, 6.555, 5.408], [-4.37, 10.925, 5.408], [-4.37, 15.295, 5.408], [-6.556, 6.578, 6.938], [-6.556, 10.957, 6.956], [2.177, 6.55, 6.959], [-2.182, 2.151, 6.963], [-2.189, 6.532, 6.961], [-2.181, 10.939, 6.911], [-2.148, 13.114, 8.451], [-2.272, 8.775, 8.436], [-2.161, 4.322, 8.516], [-6.634, 8.766, 8.481], [-6.519, 13.134, 8.555], [2.101, 8.703, 8.557], [-4.454, 8.782, 10.004], [0.023, 4.321, 10.082], [-4.371, 4.415, 10.04], [-4.276, 13.135, 10.035], [4.316, 8.688, 10.056], [-0.153, 8.734, 10.038], [-3.84, 6.619, 11.363], [-4.296, 10.968, 11.586], [-0.046, 2.118, 11.633], [-0.294, 10.959, 11.635], [-3.897, 15.286, 11.664], [-0.191, 6.52, 11.66], [-2.266, 11.142, 13.747], [-1.633, 5.758, 13.924], [-1.384, 2.968, 13.924], [-7.413, 10.657, 13.943], [-5.061, 12.254, 13.931], [0.177, 12.752, 13.97], [-7.194, 7.878, 13.965], [-2.531, 13.92, 13.954], [-5.254, 15.019, 13.967], [-4.718, 9.561, 13.96], [-4.412, 6.791, 13.914], [0.849, 7.352, 13.998], [1.048, 4.662, 14.015], [0.56, 10.079, 14.011], [3.211, 9.001, 14.003], [-1.898, 8.436, 14.012], [-3.307, 12.437, 15.991], [-2.475, 4.258, 16.012], [-3.01, 9.738, 16.004], [-2.734, 6.981, 16.014], [-8.214, 9.174, 16.04], [-5.755, 10.817, 16.028], [0.259, 3.162, 16.049], [-5.202, 5.353, 16.013], [2.19, 10.276, 16.054], [-0.264, 8.623, 16.063], [-5.472, 8.077, 16.011], [-6.018, 13.558, 16.067], [-3.563, 15.181, 16.053], [-0.556, 11.348, 16.041], [0.003, 5.903, 16.072], [2.459, 7.529, 16.079], [1.704, 6.077, 17.213], [-0.483, 1.708, 17.189], [1.443, 8.815, 17.2], [-0.761, 4.441, 17.173], [1.151, 11.549, 17.173], [-1.305, 9.899, 17.17], [-1.034, 7.174, 17.187], [-3.489, 5.529, 17.156], [-1.583, 12.633, 17.143], [-3.758, 8.267, 17.139], [-6.217, 6.623, 17.163], [-4.298, 13.716, 17.172], [-4.041, 10.994, 17.156], [-6.489, 9.353, 17.163], [-4.573, 16.459, 17.196], [-6.767, 12.089, 17.182], [0.953, 4.614, 18.321], [3.149, 8.996, 18.324], [0.683, 7.357, 18.328], [-1.51, 2.99, 18.307], [0.408, 10.088, 18.312], [-2.06, 8.45, 18.291], [-1.786, 5.711, 18.296], [0.128, 12.82, 18.291], [-2.331, 11.18, 18.286], [-4.509, 6.81, 18.282], [-2.593, 13.898, 18.292], [-5.05, 12.264, 18.303], [-4.778, 9.533, 18.286], [-7.227, 7.898, 18.305], [-5.317, 14.992, 18.32], [-7.509, 10.625, 18.304], [-6.126, 13.536, 20.463], [-8.302, 9.168, 20.462], [2.346, 7.531, 20.466], [0.152, 3.156, 20.463], [2.065, 10.266, 20.462], [-0.402, 8.628, 20.459], [-0.126, 5.89, 20.46], [-2.583, 4.255, 20.456], [-0.67, 11.361, 20.452], [-2.853, 6.988, 20.453], [-5.306, 5.352, 20.45], [-3.393, 12.45, 20.454], [-3.125, 9.721, 20.452], [-5.57, 8.08, 20.453], [-3.657, 15.178, 20.46], [-5.849, 10.806, 20.455], [0.952, 4.621, 22.613], [3.14, 8.992, 22.613], [0.679, 7.353, 22.612], [-1.507, 2.984, 22.614], [0.405, 10.084, 22.611], [-2.054, 8.445, 22.612], [-1.78, 5.714, 22.612], [0.132, 12.817, 22.611], [-2.325, 11.176, 22.613], [-4.51, 6.805, 22.613], [-2.596, 13.906, 22.613], [-5.055, 12.267, 22.612], [-4.782, 9.536, 22.612], [-7.238, 7.898, 22.613], [-5.327, 14.999, 22.613], [-7.512, 10.629, 22.613], [1.703, 6.078, 23.744], [-0.482, 1.708, 23.745], [1.429, 8.81, 23.743], [-0.757, 4.44, 23.745], [1.155, 11.542, 23.744], [-1.303, 9.902, 23.744], [-1.03, 7.171, 23.743], [-3.488, 5.532, 23.745], [-1.574, 12.633, 23.745], [-3.76, 8.263, 23.744], [-6.217, 6.624, 23.746], [-4.305, 13.724, 23.745], [-4.032, 10.993, 23.745], [-6.49, 9.355, 23.746], [-4.578, 16.457, 23.744], [-6.763, 12.087, 23.744], [-6.015, 13.542, 24.876], [-8.198, 9.174, 24.876], [2.451, 7.535, 24.875], [0.267, 3.166, 24.876], [2.178, 10.267, 24.876], [-0.281, 8.628, 24.875], [-0.007, 5.897, 24.875], [-2.465, 4.258, 24.878], [-0.552, 11.359, 24.876], [-2.738, 6.99, 24.877], [-5.194, 5.35, 24.878], [-3.282, 12.45, 24.878], [-3.01, 9.719, 24.877], [-5.467, 8.081, 24.878], [-3.556, 15.182, 24.876], [-5.74, 10.812, 24.876], [1.064, 4.628, 27.028], [3.251, 8.995, 27.024], [0.784, 7.357, 27.028], [-1.393, 2.988, 27.032], [0.513, 10.087, 27.03], [-1.941, 8.446, 27.034], [-1.669, 5.719, 27.033], [0.246, 12.815, 27.033], [-2.211, 11.175, 27.035], [-4.396, 6.808, 27.037], [-2.48, 13.906, 27.03], [-4.942, 12.268, 27.032], [-4.666, 9.539, 27.034], [-7.125, 7.9, 27.029], [-5.219, 15.003, 27.027], [-7.399, 10.636, 27.029], [-6.018, 13.54, 29.18], [-8.202, 9.173, 29.176], [2.444, 7.537, 29.172], [0.275, 3.177, 29.182], [2.173, 10.267, 29.173], [-0.284, 8.631, 29.194], [-0.008, 5.897, 29.191], [-2.466, 4.265, 29.188], [-0.546, 11.361, 29.196], [-2.736, 6.994, 29.198], [-5.194, 5.343, 29.193], [-3.282, 12.449, 29.184], [-3.01, 9.713, 29.198], [-5.47, 8.086, 29.192], [-3.552, 15.178, 29.176], [-5.738, 10.808, 29.191], [1.701, 6.074, 30.311], [-0.481, 1.705, 30.296], [1.421, 8.81, 30.313], [-0.746, 4.448, 30.329], [1.16, 11.546, 30.318], [-1.294, 9.9, 30.337], [-1.026, 7.177, 30.327], [-3.487, 5.534, 30.331], [-1.566, 12.636, 30.331], [-3.766, 8.265, 30.337], [-6.224, 6.619, 30.311], [-4.304, 13.716, 30.315], [-4.035, 10.985, 30.322], [-6.497, 9.353, 30.33], [-4.583, 16.456, 30.295], [-6.765, 12.091, 30.318]]}}], "notes_on_the_results": {"notes": ["the search could add or remove atoms at the chemical potentials given, as if from a reservoir, and the interface energy includes what that gained; had the two crystals been their only source, with pure elements left over, the same cells would give 1.50 J/m², or less if those elements reacted in turn"]}, "run_times": ["structure search with the learned potential PET-MAD, 3 runs (226 to 304 atoms): 1,602 to 1,701 s each on 16 vCPUs (AMD EPYC).", "r²SCAN relaxation in our DFT code, 2 runs (226 to 304 atoms): 147 to 302 s each on 60 vCPUs (AMD EPYC).", "r²SCAN single point in our DFT code (226 atoms): 1,025 s on 60 vCPUs (AMD EPYC).", "r²SCAN single point in our DFT code (304 atoms): 291 s on 60 vCPUs (AMD EPYC)."]}